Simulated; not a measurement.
{"formula": "PtSnSe", "space_group": "P2_13", "property": "lattice thermal conductivity", "of": {"temperature_K": 300}, "method": {"name": "the phonons' Boltzmann equation with three-phonon, four-phonon and isotope scattering, and wave-like tunnelling between branches, on forces from r²SCAN", "program": "The DFT code, phono3py 4.13 and FourPhonon 1.3, with our own scripts for the force constants", "known_error": "In our test of r²SCAN near 300 K on 44 crystals that are bonded in three dimensions, it lay typically 13% above single crystals' measured values and 50% above polycrystals', and one in ten was off by a factor of 2."}, "notes": ["The conductivity is a mean over directions, for the perfect lattice as it is at 0 K, whether or not that survives to this temperature.", "The force constants were fitted to the forces in 90 randomly displaced supercells, with Born charges found by perturbation theory with r²SCAN.", "The strongest bonds set the cubic forces' share, which says little of a loosely held atom.", "The carriers' medians are weighted by the heat that each mode carries, and that of the free path needn't be the product of the other two. These medians follow whichever modes still carry the heat, so more scattering can raise them.", "Branches are counted from the lowest at each wavevector.", "The phonons' mesh has 729 wavevectors, and a listed mode's share of the heat is that of all its equivalent wavevectors together. The modes nearest Γ also stand for the longer waves that the mesh misses, so their shares, and those of the lowest frequencies, depend on the mesh.", "Tunnelling between branches is in the conductivity, and is left out of the shares of the heat and of the medians.", "The grains' walls are taken to scatter every phonon.", "The crystal is taken as perfectly ordered, and any mixing of its elements on one kind of site, as in a solid solution, would usually lower the conductivity, and greatly if their masses differ widely.", "Wavevectors q are in the reciprocal axes of the conventional cell.", "The values leave out spin–orbit coupling."], "structure": {"cell": {"a": 6.319}, "sites": [["Pt", "4a", 0.003, 0.003, 0.003], ["Sn", "4a", 0.378, 0.378, 0.378], ["Se", "4a", 0.6221, 0.6221, 0.6221]], "relaxed_in": "r²SCAN", "starting_structure": "a calculated one from the Materials Project"}, "values": {"conductivity_W_per_m_K": 10, "isotopically_pure_conductivity_W_per_m_K": 10, "conductivity_in_100_nm_grains_W_per_m_K": 4.8, "frequency_below_which_heat_is_carried_in_100_nm_grains_cm-1": {"50%": 56, "90%": 106}, "percent_of_heat_by_the_lowest_three_branches_in_100_nm_grains": 73, "lattice_thermal_diffusivity_mm2_per_s": 5.4, "isochoric_heat_capacity_MJ_per_m3_K": 1.88, "heat_carriers": {"median_free_path_nm": 130, "median_speed_km_per_s": 2.2, "median_lifetime_ps": 55, "percent_of_heat_capacity_that_carries_half_the_heat": 1.2}, "frequency_below_which_heat_is_carried_cm-1": {"50%": 44, "90%": 82}, "percent_of_heat_by_frequency_cm-1": {"0 to 20": 7, "20 to 40": 30, "40 to 60": 39, "60 to 80": 14, "80 to 100": 5, "100 to 120": 2, "over 120": 4}, "percent_of_heat_by_branch": {"1": 30, "2": 29, "3": 27, "4": 3, "5": 2, "6": 1, "7 to 36": 8}, "modes_that_carry_the_most_heat": [{"branch": 3, "at": "q = (1/9, 0, 0)", "equivalent_wavevectors": 6, "frequency_cm-1": 27, "speed_km_per_s": 4.4, "lifetime_ps": 130, "percent_of_heat": 6.2}, {"branch": 3, "at": "q = (1/9, 1/9, 0)", "equivalent_wavevectors": 12, "frequency_cm-1": 35, "speed_km_per_s": 4.1, "lifetime_ps": 73, "percent_of_heat": 5.2}, {"branch": 2, "at": "q = (1/9, 1/9, 0)", "equivalent_wavevectors": 12, "frequency_cm-1": 22, "speed_km_per_s": 2.5, "lifetime_ps": 150, "percent_of_heat": 4.2}, {"branch": 3, "at": "q = (1/9, 1/9, 1/9)", "equivalent_wavevectors": 8, "frequency_cm-1": 43, "speed_km_per_s": 4.0, "lifetime_ps": 81, "percent_of_heat": 3.2}, {"branch": 1, "at": "q = (1/9, 1/9, 0)", "equivalent_wavevectors": 12, "frequency_cm-1": 19, "speed_km_per_s": 2.3, "lifetime_ps": 120, "percent_of_heat": 2.6}, {"branch": 3, "at": "q = (2/9, 1/9, 1/9)", "equivalent_wavevectors": 24, "frequency_cm-1": 59, "speed_km_per_s": 3.5, "lifetime_ps": 30, "percent_of_heat": 2.4}, {"branch": 2, "at": "q = (2/9, 1/9, 1/9)", "equivalent_wavevectors": 24, "frequency_cm-1": 35, "speed_km_per_s": 2.3, "lifetime_ps": 61, "percent_of_heat": 2.1}, {"branch": 1, "at": "q = (1/9, 0, 0)", "equivalent_wavevectors": 6, "frequency_cm-1": 13, "speed_km_per_s": 2.2, "lifetime_ps": 160, "percent_of_heat": 2.0}], "heat_capacity_weighted_anharmonic_linewidth_percent_of_frequency": 0.44, "cubic_forces_at_classical_thermal_displacements_percent_of_harmonic": 15, "four_phonon_percent_of_heat_carrying_phonons_scattering": 3, "tunnelling_percent_of_conductivity": 1}, "ground_state": {"method": "r²SCAN", "program": "dft", "energy_above_hull_meV_per_atom": 7, "magnetic_order": "none"}, "notes_on_the_results": {"notes": ["The conductivity would be 3% higher without four-phonon scattering, and 1% lower in the relaxation-time approximation.", "Our own correction for the longest sound waves, which phono3py's mesh samples poorly, gives 11% of the conductivity.", "By the fitted force constants, the lowest optical mode at Γ is 83 cm⁻¹, with 52% of its kinetic energy on Pt, 33% on Sn and 15% on Se; and the lowest mode of the waves that double the cell, at X, is 55 cm⁻¹, moving the atoms mostly across the wavevector, with 49% of its kinetic energy on Pt, 35% on Sn and 16% on Se. A mode can be low because its atoms are heavy, so these shares needn't show which atom is held most loosely.", "A separate calculation of its harmonic spectrum, by frozen waves, found no imaginary mode at its own wavevectors.", "The remaining notes are on the crystal's structure and ground state.", "The crystal lies 7 meV per atom above another structure of this formula, one built by analogy with a form of PtGeSe, in space group Pca2_1.", "At its size, the gap in r²SCAN is typically 20 to 40% too narrow, by our tests, and can be under half the real one."]}, "run_times": {"this_property": ["Drawing of randomly displaced supercells: 1 s on 4 vCPUs (AMD EPYC).", "r²SCAN single point, 82 runs: from 10 s (36 atoms, 12 k-points) to 51 s (60 atoms, 18 k-points) on 16 vCPUs (AMD EPYC), summing to 26 min.", "r²SCAN single point, 12 runs (36 atoms): from 23 s (2×2×2 k-mesh) to 94 s (9 k-points) on 4 vCPUs, summing to 9.7 min.", "r²SCAN DFPT permittivity and Born charges with their ground state (12 atoms, 5×5×5 k-mesh, further k-points of its own for the field's response): 46 s on 16 vCPUs (AMD EPYC).", "phono3py and FourPhonon, phonon Boltzmann transport with three-phonon scattering and randomly sampled four-phonon processes, after a fit of force constants to given forces (12 atoms, 729 three-phonon q-points): 1.9 min on 16 vCPUs (AMD EPYC).", "Together these used 8.3 vCPU-hours."]}}